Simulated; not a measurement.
{"formula": "Ca2ZnGe3", "space_group": "Pmm2", "property": "plasma frequency and Fermi velocity", "method": {"name": "r²SCAN", "program": "The DFT code and BoltzTraP2 26.3.1", "known_error": "In our tests on 28 metals, its plasma frequencies missed the measured ones by 13% in the median and were mostly too high, most of all in the magnets Fe and FeSn, at 1.7 and 2.6 times the measured."}, "notes": ["BoltzTraP2 interpolated the bands from 264 irreducible k-points. The sums over the Fermi surface are at 300 K, without spin–orbit coupling. The plasma frequency is Drude's, unscreened. All electrons are taken to have one mean free path λ, which isn't calculated. Correlations that make electrons heavier are left out."], "values": {"plasma_frequency_eV": 4.15, "rms_fermi_velocity_1e5_m_per_s": 7.22, "resistivity_times_mean_free_path_1e-16_ohm_m2": 22.1, "lowest_plasma_frequency_eV": 2.94, "highest_plasma_frequency_eV": 5.45, "resistivity_times_mean_free_path_along_best_axis_1e-16_ohm_m2": 14.7, "resistivity_times_mean_free_path_along_worst_axis_1e-16_ohm_m2": 39.3}, "structure": {"cell": {"a": 4.333, "b": 4.346, "c": 7.075}, "sites": [["Ca", "1a", 0, 0, 0], ["Ca", "1c", 0.5, 0, 0.482], ["Zn", "1b", 0, 0.5, 0.664], ["Ge", "1b", 0, 0.5, 0.3241], ["Ge", "1d", 0.5, 0.5, 0.1574], ["Ge", "1d", 0.5, 0.5, 0.8121]], "relaxed_in": "r²SCAN", "starting_structure": "a calculated one from the Alexandria database"}, "ground_state": {"method": "r²SCAN", "program": "dft", "energy_above_hull_meV_per_atom": 64, "magnetic_order": "none"}, "notes_on_the_results": {"notes": ["The plasma frequency is 5.45 eV along a, 3.68 along b and 2.94 along c, with a root mean square of 4.15. On their own k-mesh, these sums have 0.28 states per eV and atom at the Fermi level.", "The resistivity times λ is 14.7 × 10⁻¹⁶ Ω m² along a, 23.7 along b and 39.3 along c, with a harmonic mean of 22.1."]}, "run_times": {"this_property": ["r²SCAN single point with band energies (6 atoms, 336 k-points, bands at 108 k-points): 28 s on 4 vCPUs (Intel Xeon).", "r²SCAN single point with band energies, 2 runs (6 atoms, 336 k-points): 12 s (bands at 264 k-points) and 20 s (bands at 320 k-points) on 16 vCPUs (Intel Xeon).", "BoltzTraP2, band interpolation and Boltzmann transport, 2 runs (6 atoms, 3 bands): 7 s (108 irreducible k-points) and 11 s (264 irreducible k-points) on 4 vCPUs (Intel Xeon).", "Together these used 12 vCPU-minutes."]}}